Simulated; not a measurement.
{"formula": "WOCl3", "space_group": "P4_2/mnm", "property": "a calculation that gave no result", "of": {"calculation": "the electrons' response", "settings": {"functional": "hse06"}}, "method": {"name": "the electrons' response in HSE06, for the crystal as relaxed in r²SCAN+U+rVV10 (U = 3 eV on W)", "program": "dft"}, "notes": ["The remaining notes are on the crystal's structure and ground state.", "The magnetic orders were compared without spin–orbit coupling, which is strong on W, and can change which is lowest.", "r²SCAN+U+rVV10 can choose the wrong magnetic order, or give one to a crystal that really has none.", "A U can give moments to a compound with one d electron that really has none, as it does the metal SrVO₃, and VO₂, whose ions really pair."], "caution": "The crystal's structure or ground state is in some doubt; see the notes after the results.", "structure": {"cell": {"a": 10.888, "c": 3.736}, "sites": [["W", "4f", 0.1213, 0.1213, 0], ["O", "4g", 0.391, 0.609, 0], ["Cl", "4g", 0.1086, 0.8914, 0], ["Cl", "8i", 0.1122, 0.3306, 0]], "relaxed_in": "r²SCAN+U+rVV10 (U = 3 eV on W)", "starting_structure": "a calculated one from the Materials Project"}, "ground_state": {"method": "r²SCAN+U+rVV10", "program": "dft", "energy_above_hull_meV_per_atom": 0, "magnetic_order": "antiferromagnetic", "kind_of_order_is_decided_in_this_method": false}, "notes_on_the_results": {"notes": ["The electrons did not reach self-consistency.", "The remaining notes are on the crystal's structure and ground state.", "The magnetic order is undecided, since the lowest states are too close to rank with confidence.", "The gap depends on the order: in r²SCAN+U+rVV10 and on the same k-points, another state, with a net moment of 1.0 μB per formula unit, has a gap that is 0.38 eV narrower.", "A U works against bonds between atoms of Mo or W, and favours moments in their place. In this crystal, atoms of Mo or W have moments, and their polyhedra share edges or faces. Not all such neighbours really bond. But if these do, their moments, their couplings and the gap may be false, and a form with shorter bonds may be more stable. An oxide may also seem much more stable than it is: of 36 with such moments, the U lowered the energy above the hull in 28, and by over 100 meV per atom in 11.", "The gap in r²SCAN+U+rVV10 may be too narrow, but a U on Mo or W can also open a gap in a crystal that is really a metal."]}, "run_times": {"this_calculation": ["HSE06 single point, with its SCF unconverged, 2 runs (20 atoms, 16 k-points, spin-polarised): 66 s to 2.6 min each on 16 vCPUs (AMD EPYC)."]}}